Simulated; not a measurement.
{"formula": "HfRhIrZn", "space_group": "F-43m", "property": "Mössbauer parameters", "of": {"nucleus": "193Ir"}, "method": {"name": "r²SCAN", "program": "dft", "known_error": "In our tests its isomer shifts missed 7 measured ones by 0.12 mm/s on average, of a range of 2.5, but none was in an alloy."}, "notes": ["The parameters are for atoms at rest. They are calculated with harder PAW data than usual. Velocities are for the γ ray of 73 keV.", "The isomer shift is against Ir metal, from the density at the nucleus by a straight line that is fitted to the measured shifts of 7 sites. So few sites make the known error itself unsure, and five of them are complex ions, which we calculated in salts of our own choice.", "The values leave out spin–orbit coupling."], "values": {"sites": {"Ir": {"isomer_shift_mm_per_s": 0.09, "quadrupole_splitting_mm_per_s": 0}}}, "structure": {"cell": {"a": 6.251}, "sites": [["Hf", "4a", 0, 0, 0], ["Rh", "4c", 0.25, 0.25, 0.25], ["Ir", "4d", 0.75, 0.75, 0.75], ["Zn", "4b", 0.5, 0.5, 0.5]], "relaxed_in": "r²SCAN", "starting_structure": "a calculated one from the Alexandria database"}, "ground_state": {"method": "r²SCAN", "program": "dft", "energy_above_hull_meV_per_atom": 0, "magnetic_order": "none"}, "notes_on_the_results": {"notes": ["By Löwdin's projections, Ir's d orbitals hold 8.19 electrons. These counts move charge from anions to cations, so they compare only between sites with like neighbours, and to about 0.03 electron."]}, "run_times": {"this_property": ["r²SCAN single point with electric field gradients, 2 runs (4 atoms, 800 eV cutoff): 63 s (19×19×19 k-mesh) and 1.8 min (25×25×25 k-mesh) on 4 vCPUs (AMD EPYC).", "r²SCAN single point (4 atoms, 15×15×15 k-mesh): 17 s on 4 vCPUs (AMD EPYC).", "Together these used 12 vCPU-minutes."]}}